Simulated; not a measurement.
{"formula": "Pd6PtCu5", "space_group": "P2/m", "property": "electric field gradients and quadrupole couplings", "method": {"name": "r²SCAN", "program": "our DFT code", "known_error": "These runs use's own PAW data, which differ from the ground state's."}, "notes": ["The gradients are for atoms at rest. Vzz is the tensor's principal value of largest size. A coupling is the size of eQVzz/h, for the isotope's tabulated quadrupole moment Q (Stone, IAEA, INDC(NDS)-0833, 2021). A site's number counts its element's sites in the structure's order.", "Spin–orbit coupling is left out, which can move the gradients at and beside Pt. In our tests it moved some heavy elements' by next to nothing, and Bi's in Bi₂Se₃ by over half.", "We haven't compared a gradient at Pt with measurement, so the known error doesn't cover it."], "caution": "Some of these results are doubtful; see the notes after them.", "structure": {"cell": {"a": 4.587, "b": 5.433, "c": 6.565, "beta": 92.4}, "sites": [["Pd", "2i", 0, 0.2543, 0], ["Pd", "4o", 0.3194, 0.2521, 0.6595], ["Pt", "1d", 0.5, 0, 0], ["Cu", "1e", 0.5, 0.5, 0], ["Cu", "2m", 0.177, 0, 0.3307], ["Cu", "2n", 0.1759, 0.5, 0.3303]], "relaxed_in": "r²SCAN", "starting_structure": "a calculated one from the Alexandria database"}, "values": {"sites": {"Pd1": {"Vzz_1e21_V_per_m2": -1.15, "asymmetry": 0.31, "isotope": "105Pd", "quadrupole_coupling_size_MHz": 18.4, "highest_NQR_line_MHz": 5.42}, "Pd2": {"Vzz_1e21_V_per_m2": -1.02, "asymmetry": 0.76, "isotope": "105Pd", "quadrupole_coupling_size_MHz": 16.3, "highest_NQR_line_MHz": 4.48}, "Pt": {"Vzz_1e21_V_per_m2": 1.31, "asymmetry": 0.09, "Vzz_axis": "towards a neighbouring Cu"}, "Cu1": {"Vzz_1e21_V_per_m2": -0.81, "asymmetry": 0.47, "isotope": "63Cu", "quadrupole_coupling_size_MHz": 4.29, "highest_NQR_line_MHz": 2.22}, "Cu2": {"Vzz_1e21_V_per_m2": -0.78, "asymmetry": 0.8, "isotope": "63Cu", "quadrupole_coupling_size_MHz": 4.16, "highest_NQR_line_MHz": 2.29}, "Cu3": {"Vzz_1e21_V_per_m2": -1.64, "asymmetry": 0.16, "isotope": "63Cu", "quadrupole_coupling_size_MHz": 8.71, "highest_NQR_line_MHz": 4.37}}}, "ground_state": {"method": "r²SCAN", "program": "our DFT code", "energy_above_hull_meV_per_atom": 20, "magnetic_order": "none"}, "notes_on_the_results": {"notes": ["At Pt, a coarser mesh of k-points changes the gradient by 13%.", "By Löwdin's projections in our DFT code, Pt's d orbitals hold 9.06 electrons, and dxy + dx²−y² − (dxz + dyz)/2 − dz² is 0.00, with z along the axis of Vzz. These counts move charge from anions to cations, so they compare only between sites with like neighbours, and to about 0.03 electron. A positive imbalance makes Vzz more positive, but uneven p orbitals, which aren't counted, often outweigh it.", "The gradient at Pd1, Pd2 and Pt is what is left of large parts that cancel. In our repeats of gradients over 0.3 × 10²¹ V/m² that passed our other checks, our DFT code's and VASP's sizes differed by over a quarter at 3 of 36 sites of Pd.", "At Pd1, Pd2, Cu1, Cu2 and Cu3, a coarser mesh of k-points may change the gradient by up to a quarter, or by 0.04 × 10²¹ V/m² where it is small.", "Where the asymmetry is near 1, Vzz's sign and axis say little."]}, "run_times": {"this_property": ["Our DFT code, r²SCAN single point with electric field gradients (12 atoms, 1,120 k-points): 2.3 min on 16 vCPUs (Intel Xeon).", "Our DFT code, r²SCAN single point with electric field gradients on a coarser k-mesh as a check (12 atoms, 560 k-points): 44 s on 4 vCPUs (Intel Xeon).", "Our DFT code, r²SCAN single point (12 atoms, 560 k-points): 32 s on 16 vCPUs (AMD EPYC).", "Together these used 48 vCPU-minutes."]}}